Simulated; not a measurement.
{"formula": "BaNiIrGe2", "space_group": "I-4m2", "property": "plasma frequency and Fermi velocity", "method": {"name": "r²SCAN", "program": "The DFT code and BoltzTraP2 26.3.1", "known_error": "In our tests on 28 metals, its plasma frequencies missed the measured ones by 13% in the median and were mostly too high, most of all in the magnets Fe and FeSn, at 1.7 and 2.6 times the measured."}, "notes": ["BoltzTraP2 interpolated the bands from 525 irreducible k-points. The sums over the Fermi surface are at 300 K, without spin–orbit coupling. The plasma frequency is Drude's, unscreened. All electrons are taken to have one mean free path λ, which isn't calculated. Correlations that make electrons heavier are left out."], "values": {"plasma_frequency_eV": 3.63, "rms_fermi_velocity_1e5_m_per_s": 4.6, "resistivity_times_mean_free_path_1e-16_ohm_m2": 18.2, "lowest_plasma_frequency_eV": 2.88, "highest_plasma_frequency_eV": 3.95, "resistivity_times_mean_free_path_along_best_axis_1e-16_ohm_m2": 15.2, "resistivity_times_mean_free_path_along_worst_axis_1e-16_ohm_m2": 30.3}, "structure": {"cell": {"a": 3.988, "c": 13.187}, "sites": [["Ba", "2a", 0, 0, 0], ["Ni", "2c", 0, 0.5, 0.25], ["Ir", "2d", 0, 0.5, 0.75], ["Ge", "4e", 0, 0, 0.3519]], "relaxed_in": "r²SCAN", "starting_structure": "a calculated one from the Alexandria database"}, "ground_state": {"method": "r²SCAN", "program": "dft", "energy_above_hull_meV_per_atom": 39, "magnetic_order": "none"}, "notes_on_the_results": {"notes": ["The plasma frequency is 3.95 eV in the ab plane and 2.88 along c, with a root mean square of 3.63. On their own k-mesh, these sums have 0.50 states per eV and atom at the Fermi level.", "The resistivity times λ is 15.2 × 10⁻¹⁶ Ω m² in the ab plane and 30.3 along c, with a harmonic mean of 18.2."]}, "run_times": {"this_property": ["r²SCAN single point with band energies, 4 runs (5 atoms, 400 k-points): from 19 s (bands at 87 k-points) to 36 s (bands at 320 k-points) on 4 vCPUs (AMD EPYC), summing to 1.9 min.", "r²SCAN single point with band energies (5 atoms, 400 k-points, bands at 525 k-points): 11 s on 16 vCPUs (AMD EPYC).", "BoltzTraP2, band interpolation and Boltzmann transport, 3 runs (5 atoms, 5 bands): from 4 s (87 irreducible k-points) to 8 s (180 irreducible k-points) on 4 vCPUs (Intel Xeon), summing to 19 s.", "Together these used 12 vCPU-minutes."]}}